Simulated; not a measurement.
{"formula": "SrSi2B2O8", "space_group": "Pnma", "property": "Seebeck coefficient against doping and temperature", "of": {"carriers": "electrons"}, "method": {"name": "Boltzmann equation at a constant relaxation time, on HSE06's bands with spin–orbit coupling, as our own script fitted them to its levels and r²SCAN's", "program": "The DFT code and BoltzTraP2 26.3.1", "known_error": "In our only tests with gaps over 1 eV in r²SCAN, on three oxides and TiCoSb, whose gaps reach 2.2 eV, it fell short of all 14 measured coefficients, typically by a third. Our checks add no k-points between the lines that a note describes, so a value can occasionally be off by several times what they show, above all where many bands cross near an edge, as in a supercell."}, "notes": ["Each mass is that of one parabolic band with as many electrons and the same conductivity or Seebeck coefficient.", "The values without an axis are for grains of all orientations side by side.", "While one sign of carrier conducts, the coefficient depends on how the relaxation time changes with energy, and not on its length. The second set of values has scattering in proportion to the density of states, which in doped crystals missed measurements by more, nearly always falling short, and sometimes had the wrong sign.", "The highest power factor is sought among the dopings of 10¹⁷ to 10²¹ per cm³ that give the coefficient the carriers' own sign, and leave the Fermi level within 0.5 eV of the gap.", "Doping only moves the Fermi level in the static crystal's bands, which is crude at 10²¹ per cm³. Phonon drag and polarons are left out, and whether the crystal can be so doped or so heated isn't calculated.", "The remaining notes are on the crystal's structure and ground state.", "The gap in r²SCAN is typically 20 to 30% too narrow, by our tests."], "values": {"net_doping_per_cm3": [1e+18, 1e+19, 1e+20, 1e+21], "seebeck_coefficient_microvolt_per_K": {"300 K": [-409, -218, -71, null], "600 K": [-499, -303, -128, null], "900 K": [-552, -355, -171, null]}, "seebeck_coefficient_with_scattering_by_density_of_states_microvolt_per_K": {"300 K": [-366, -178, -46, null], "600 K": [-452, -258, -90, null], "900 K": [-503, -307, -127, null]}, "seebeck_coefficient_by_axis_microvolt_per_K": {"a": {"300 K": [null, null, -71, null], "600 K": [-499, -303, -127, null], "900 K": [-553, -356, -171, null]}, "b": {"300 K": [-409, -217, -71, null], "600 K": [-498, -303, -127, null], "900 K": [-551, -354, -169, null]}, "c": {"300 K": [null, null, -71, null], "600 K": [null, -303, -128, null], "900 K": [-553, -356, -172, null]}}, "conductivity_over_relaxation_time_1e18_per_ohm_m_s": {"300 K": [null, null, 5.1, null], "600 K": [0.052, 0.52, 5.0, null], "900 K": [0.051, 0.51, 4.9, null]}, "conductivity_over_relaxation_time_by_axis_1e18_per_ohm_m_s": {"a": {"300 K": [null, null, 5.3, null], "600 K": [0.054, 0.54, 5.2, null], "900 K": [0.053, 0.52, 5.1, null]}, "b": {"300 K": [0.052, 0.52, 5.0, null], "600 K": [0.051, 0.5, 4.9, null], "900 K": [0.049, 0.49, 4.8, null]}, "c": {"300 K": [null, null, 5.1, null], "600 K": [null, 0.52, 5.0, null], "900 K": [0.05, 0.5, 4.9, null]}}, "fermi_level_above_the_conduction_band_bottom_eV": {"300 K": [-0.06, 0.01, 0.14, null], "600 K": [-0.17, -0.05, 0.13, null], "900 K": [-0.3, -0.12, 0.1, null]}, "conductivity_mass_in_electron_masses": {"300 K": [null, null, 0.55, null], "600 K": [0.54, 0.54, 0.56, null], "900 K": [0.56, 0.56, 0.57, null]}, "seebeck_mass_in_electron_masses": {"300 K": [0.52, 0.52, 0.52, null], "600 K": [0.52, 0.52, 0.53, null], "900 K": [0.53, 0.53, 0.53, null]}, "highest_power_factor_over_relaxation_time_1e10_W_per_m_K2_s": {"300 K": null, "600 K": 8.2, "900 K": 15}, "doping_at_that_power_factor_per_cm3": {"300 K": null, "600 K": 9e+19, "900 K": 2e+20}, "seebeck_coefficient_at_that_power_factor_microvolt_per_K": {"300 K": null, "600 K": -133, "900 K": -134}, "gap_of_these_bands_eV": 7.45}, "structure": {"cell": {"a": 8.154, "b": 7.93, "c": 8.94}, "sites": [["Sr", "4c", 0.1127, 0.25, 0.0786], ["Si", "8d", 0.0611, 0.059, 0.6914], ["B", "8d", 0.235, 0.0819, 0.4158], ["O", "4c", 0.3048, 0.25, 0.4124], ["O", "4c", 0.4924, 0.25, 0.8268], ["O", "8d", 0.0895, 0.0726, 0.3213], ["O", "8d", 0.1344, 0.0359, 0.8594], ["O", "8d", 0.2007, 0.0176, 0.568]], "relaxed_in": "r²SCAN", "starting_structure": "a measured one from the Crystallography Open Database"}, "ground_state": {"method": "r²SCAN", "program": "dft", "energy_above_hull_meV_per_atom": 0, "magnetic_order": "none"}, "notes_on_the_results": {"notes": ["The bands are r²SCAN's, corrected by a fit to HSE06's own levels at 35 k-points. Near the edges the fit misses a point that is left out of it by about 1 meV, on average.", "The bands have a gap of 7.45 eV, against a gap of 6.27 eV in r²SCAN with spin–orbit coupling.", "Within 0.3 eV of their bottom, the conduction bands have minima at Γ (one valley).", "The sums count the calculated bands' states within 1.2 eV of the band edges, with BoltzTraP2's limit on the Fermi function's argument (fd._FD_XMAX) set to 60. For the second set, our script finds the mean squared velocity at each energy in bins of 0.005 meV, on up to eight randomly shifted k-meshes.", "BoltzTraP2 interpolated the bands from 247 k-points that symmetry leaves distinct, and misses further points near the edges by about 1 meV. The crystal's lattice planes lie up to 8.9 Å apart, so each k-point near a band edge was put on a line of 12 across the zone, at right angles to those planes. As a check, the sums were repeated with lines of half as many, and with a Fourier series that is smoother from one line to the next, each time with other random shifts. That changes the given tables of Seebeck coefficients and conductivities by 5% or less, with a coefficient's size taken as at least 86 μV/K and at most 500. Any that it changes by over 5%, or doesn't give, is null, as is an axis's coefficient wherever its conductivity is. So is any mass or power factor that rests on one, or itself changes by over 10%, or whose best doping isn't settled.", "A Seebeck coefficient is also null where the Fermi level would lie over 0.5 eV beyond the gap, which wasn't calculated."]}, "run_times": {"this_property": ["r²SCAN+SOC single point with band energies, 5 runs (52 atoms, 3×3×3 k-mesh): from 52 s (bands at 5 k-points) to 96 s (bands at 20 k-points) on 16 vCPUs, summing to 5.6 min.", "Gaussian-process model of a hybrid's correction to the bands, 3 runs: 1 s each on 4 vCPUs (AMD EPYC), summing to 3 s.", "HSE06+SOC single point with band energies, 5 runs (52 atoms, 8 k-points, bands at 6 k-points, light settings): 3.3 to 4.3 min each on 32 vCPUs (Intel Xeon), summing to 19 min.", "r²SCAN+SOC single point with band energies, 3 runs (52 atoms, 3×3×3 k-mesh): from 2.4 min (bands at 54 k-points) to 6.0 min (bands at 55 k-points) on 16 vCPUs (Intel Xeon), summing to 13 min.", "BoltzTraP2, band interpolation and Boltzmann transport, 3 runs (52 atoms, 23 bands): from 18 s (247 irreducible k-points) to 21 s (164 irreducible k-points) on 4 vCPUs (AMD EPYC), summing to 57 s.", "BoltzTraP2, band interpolation and search for valleys (52 atoms, 23 bands, 90 irreducible k-points): 2 s on 4 vCPUs (AMD EPYC).", "Together these used 15 vCPU-hours."]}}